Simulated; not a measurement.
{"material": "amorphous Lu₂Zr₂O₇ on GaN", "family": "amorphous insulators on GaN and silicon carbide", "design": {"channel": "GaN", "host": "Lu", "guest": "Zr", "share": 0.5, "nitrogen": 0}, "what": "one periodic stack of amorphous Lu₂Zr₂O₇ and GaN(0001), with two interfaces", "formula": "Ga120Lu20Zr20H18N120O79", "method": "Quenched from the melt with the learned potential PET-MAD, and partly relaxed in r²SCAN with the channel's inner planes held. The barriers use this stack's line-up, HSE06 edges for the channel, and dielectric-dependent PBE0 edges for the vibrating glass. The channel is two mirrored halves, whose backs are capped with hydrogen and face each other across a gap.", "check_against_measurements": {"summary": "Barriers for holes were compared with 18 photoemission values from three groups, mostly of simple oxides on GaN. A change of insulator within one group's values was 0.63 eV off, against 1.03 eV for predicting no change, but among the metal oxides alone it was hardly better than predicting no change. Barriers for electrons failed the same check (1.6 eV off, no better than no change), and oxynitrides, the interface's own dipole and the other properties are unchecked.", "properties": {"barrier for holes": {"bar": "missed, with an error in a change of 0.63 eV, where 0.5 was allowed and predicting no change gives 1.03", "least_change_taken_as_resolved": "0.65 eV"}}, "failed": {"barrier for electrons": "an error in a change of 1.63 eV, against a bar of 0.50 and 1.60 for predicting no change"}}, "known_limit": "Against 12 measured cases on GaN and SiC, ten of this method's conduction edges were within about 0.8 eV, as often high as low. MgO's was about 3 eV too low, and that of an oxide of Al and Ti 1.5 eV too high. So a change in the barrier for electrons between insulators was no better than predicting none.", "caveats": ["By our own rule, a cell is partly crystallised if its cations' strongest Bragg peak is over half a perfect crystal's. Glassy ones have 0.15 to 0.4 of it, and some lie between.", "The hybrid's gaps of these glasses can miss those of real films by about 2 eV either way. Silica's is 9.9 eV against a measured 8.9 (Afanas'ev and Stesmans, 2000), and MgO's barriers on GaN are 2.3 eV for holes and 0.1 for electrons, against a measured 1.2 and 2.8 (Supardan and colleagues, 2019)."], "against_photoemission": "This very pair wasn't compared. In the check's ZrO₂ on GaN, the insulator's conduction edge over the channel's valence edge is 0.32 eV below one group's measured value, and the barrier for holes is 0.75 eV above one group's measured value. This design may miss by another amount.", "quench_ps": 14.1, "partly_crystallised": false, "strongest_bragg_peak_of_the_cations": 0.485, "barriers_ev": {"electrons": 1.602, "holes": 1.092}, "r2scan_gap_at_one_k_point_ev": 2.417, "largest_force_left_ev_angstrom": 0.138, "structure_from_learned_potential": {"lattice_angstrom": [[9.567, 5.524, 0.0], [-9.567, 5.524, 0.0], [0.0, 0.0, 45.667]], "sites_fractional": [["Ga", 0.0035, 0.5027, 0.6157], ["Ga", 0.1686, 0.8363, 0.6132], ["Ga", 0.0008, 0.0026, 0.6156], ["Ga", 0.1711, 0.3342, 0.617], ["Ga", 0.3351, 0.6677, 0.6138], ["Ga", 0.3352, 0.1679, 0.6136], ["Ga", 0.5055, 0.503, 0.6137], ["Ga", 0.6693, 0.8354, 0.615], ["Ga", 0.4979, 0.0022, 0.6172], ["Ga", 0.6673, 0.3347, 0.6068], ["Ga", 0.8378, 0.6728, 0.6129], ["Ga", 0.834, 0.1681, 0.6144], ["N", 0.1668, 0.6681, 0.6003], ["N", 0.3358, 0.0016, 0.6003], ["N", 0.1694, 0.1691, 0.6008], ["N", 0.3361, 0.5, 0.6007], ["N", 0.5024, 0.8385, 0.6015], ["N", 0.5005, 0.3337, 0.599], ["N", 0.67, 0.6705, 0.5998], ["N", 0.8336, 0.0021, 0.6003], ["N", 0.6642, 0.1654, 0.6004], ["N", 0.8361, 0.5019, 0.6004], ["N", 0.0041, 0.8381, 0.5996], ["N", 0.0038, 0.3361, 0.6017], ["Ga", 0.1667, 0.6668, 0.5576], ["Ga", 0.3342, 0.0002, 0.5576], ["Ga", 0.1663, 0.167, 0.5581], ["Ga", 0.3329, 0.4993, 0.558], ["Ga", 0.5007, 0.8343, 0.5583], ["Ga", 0.4984, 0.3333, 0.5562], ["Ga", 0.6669, 0.6676, 0.5574], ["Ga", 0.8335, 0.9998, 0.5579], ["Ga", 0.666, 0.1641, 0.557], ["Ga", 0.8357, 0.5019, 0.5568], ["Ga", 0.0011, 0.8351, 0.5573], ["Ga", 0.0012, 0.3338, 0.5584], ["N", 0.0, 0.5, 0.5435], ["N", 0.1667, 0.8333, 0.5435], ["N", 0.0, 0.0, 0.5435], ["N", 0.1667, 0.3333, 0.5435], ["N", 0.3333, 0.6667, 0.5435], ["N", 0.3333, 0.1667, 0.5435], ["N", 0.5, 0.5, 0.5435], ["N", 0.6667, 0.8333, 0.5435], ["N", 0.5, 0.0, 0.5435], ["N", 0.6667, 0.3333, 0.5435], ["N", 0.8333, 0.6667, 0.5435], ["N", 0.8333, 0.1667, 0.5435], ["Ga", 0.0, 0.5, 0.5007], ["Ga", 0.1667, 0.8333, 0.5007], ["Ga", 0.0, 0.0, 0.5007], ["Ga", 0.1667, 0.3333, 0.5007], ["Ga", 0.3333, 0.6667, 0.5007], ["Ga", 0.3333, 0.1667, 0.5007], ["Ga", 0.5, 0.5, 0.5007], ["Ga", 0.6667, 0.8333, 0.5007], ["Ga", 0.5, 0.0, 0.5007], ["Ga", 0.6667, 0.3333, 0.5007], ["Ga", 0.8333, 0.6667, 0.5007], ["Ga", 0.8333, 0.1667, 0.5007], ["N", 0.1667, 0.6667, 0.4866], ["N", 0.3333, 1.0, 0.4866], ["N", 0.1667, 0.1667, 0.4866], ["N", 0.3333, 0.5, 0.4866], ["N", 0.5, 0.8333, 0.4866], ["N", 0.5, 0.3333, 0.4866], ["N", 0.6667, 0.6667, 0.4866], ["N", 0.8333, 1.0, 0.4866], ["N", 0.6667, 0.1667, 0.4866], ["N", 0.8333, 0.5, 0.4866], ["N", 0.0, 0.8333, 0.4866], ["N", 1.0, 0.3333, 0.4866], ["Ga", 0.1667, 0.6667, 0.4438], ["Ga", 0.3333, 1.0, 0.4438], ["Ga", 0.1667, 0.1667, 0.4438], ["Ga", 0.3333, 0.5, 0.4438], ["Ga", 0.5, 0.8333, 0.4438], ["Ga", 0.5, 0.3333, 0.4438], ["Ga", 0.6667, 0.6667, 0.4438], ["Ga", 0.8333, 1.0, 0.4438], ["Ga", 0.6667, 0.1667, 0.4438], ["Ga", 0.8333, 0.5, 0.4438], ["Ga", 0.0, 0.8333, 0.4438], ["Ga", 1.0, 0.3333, 0.4438], ["N", 0.0, 0.5, 0.4298], ["N", 0.1667, 0.8333, 0.4298], ["N", 0.0, 0.0, 0.4298], ["N", 0.1667, 0.3333, 0.4298], ["N", 0.3333, 0.6667, 0.4298], ["N", 0.3333, 0.1667, 0.4298], ["N", 0.5, 0.5, 0.4298], ["N", 0.6667, 0.8333, 0.4298], ["N", 0.5, 0.0, 0.4298], ["N", 0.6667, 0.3333, 0.4298], ["N", 0.8333, 0.6667, 0.4298], ["N", 0.8333, 0.1667, 0.4298], ["Ga", 0.0, 0.5, 0.3869], ["Ga", 0.1667, 0.8333, 0.3869], ["Ga", 0.0, 0.0, 0.3869], ["Ga", 0.1667, 0.3333, 0.3869], ["Ga", 0.3333, 0.6667, 0.3869], ["Ga", 0.3333, 0.1667, 0.3869], ["Ga", 0.5, 0.5, 0.3869], ["Ga", 0.6667, 0.8333, 0.3869], ["Ga", 0.5, 0.0, 0.3869], ["Ga", 0.6667, 0.3333, 0.3869], ["Ga", 0.8333, 0.6667, 0.3869], ["Ga", 0.8333, 0.1667, 0.3869], ["N", 0.1667, 0.6667, 0.3729], ["N", 0.3333, 1.0, 0.3729], ["N", 0.1667, 0.1667, 0.3729], ["N", 0.3333, 0.5, 0.3729], ["N", 0.5, 0.8333, 0.3729], ["N", 0.5, 0.3333, 0.3729], ["N", 0.6667, 0.6667, 0.3729], ["N", 0.8333, 1.0, 0.3729], ["N", 0.6667, 0.1667, 0.3729], ["N", 0.8333, 0.5, 0.3729], ["N", 0.0, 0.8333, 0.3729], ["N", 1.0, 0.3333, 0.3729], ["H", 0.3333, 1.0, 0.3506], ["H", 0.1667, 0.1667, 0.3506], ["H", 0.3333, 0.5, 0.3506], ["H", 0.5, 0.8333, 0.3506], ["H", 0.6667, 0.6667, 0.3506], ["H", 0.6667, 0.1667, 0.3506], ["H", 0.8333, 0.5, 0.3506], ["H", 0.0, 0.8333, 0.3506], ["H", 1.0, 0.3333, 0.3506], ["Ga", 0.0056, 0.5006, 0.0006], ["Ga", 0.1718, 0.8354, 0.9997], ["Ga", 0.0019, 0.9983, 0.9992], ["Ga", 0.1713, 0.3366, 0.9986], ["Ga", 0.337, 0.668, 0.9966], ["Ga", 0.3379, 0.1676, 0.0009], ["Ga", 0.5004, 0.499, 0.0013], ["Ga", 0.6705, 0.8295, 0.0008], ["Ga", 0.5029, 0.9997, 0.0005], ["Ga", 0.6731, 0.3333, 0.0018], ["Ga", 0.8422, 0.6653, 0.0016], ["Ga", 0.8354, 0.1644, 0.0011], ["N", 0.1719, 0.6689, 0.0135], ["N", 0.3366, 0.0007, 0.0141], ["N", 0.169, 0.1679, 0.0131], ["N", 0.3344, 0.5015, 0.0139], ["N", 0.5037, 0.8319, 0.0134], ["N", 0.5037, 0.3333, 0.0147], ["N", 0.6718, 0.6635, 0.0139], ["N", 0.8364, 0.9975, 0.0142], ["N", 0.6688, 0.1649, 0.0148], ["N", 0.8397, 0.4996, 0.015], ["N", 0.0059, 0.8356, 0.0142], ["N", 0.0039, 0.3328, 0.0137], ["Ga", 0.1681, 0.6672, 0.0563], ["Ga", 0.3336, 0.9999, 0.0569], ["Ga", 0.1667, 0.1672, 0.0563], ["Ga", 0.3328, 0.5005, 0.0564], ["Ga", 0.4998, 0.8324, 0.0563], ["Ga", 0.5003, 0.3333, 0.0572], ["Ga", 0.6673, 0.6663, 0.057], ["Ga", 0.834, 0.9996, 0.0569], ["Ga", 0.6667, 0.1661, 0.0572], ["Ga", 0.8345, 0.5, 0.0574], ["Ga", 0.0014, 0.8343, 0.0569], ["Ga", 0.0009, 0.3334, 0.0566], ["N", 0.0, 0.5, 0.0709], ["N", 0.1667, 0.8333, 0.0709], ["N", 0.0, 0.0, 0.0709], ["N", 0.1667, 0.3333, 0.0709], ["N", 0.3333, 0.6667, 0.0709], ["N", 0.3333, 0.1667, 0.0709], ["N", 0.5, 0.5, 0.0709], ["N", 0.6667, 0.8333, 0.0709], ["N", 0.5, 0.0, 0.0709], ["N", 0.6667, 0.3333, 0.0709], ["N", 0.8333, 0.6667, 0.0709], ["N", 0.8333, 0.1667, 0.0709], ["Ga", 0.0, 0.5, 0.1137], ["Ga", 0.1667, 0.8333, 0.1137], ["Ga", 0.0, 0.0, 0.1137], ["Ga", 0.1667, 0.3333, 0.1137], ["Ga", 0.3333, 0.6667, 0.1137], ["Ga", 0.3333, 0.1667, 0.1137], ["Ga", 0.5, 0.5, 0.1137], ["Ga", 0.6667, 0.8333, 0.1137], ["Ga", 0.5, 0.0, 0.1137], ["Ga", 0.6667, 0.3333, 0.1137], ["Ga", 0.8333, 0.6667, 0.1137], ["Ga", 0.8333, 0.1667, 0.1137], ["N", 0.1667, 0.6667, 0.1278], ["N", 0.3333, 1.0, 0.1278], ["N", 0.1667, 0.1667, 0.1278], ["N", 0.3333, 0.5, 0.1278], ["N", 0.5, 0.8333, 0.1278], ["N", 0.5, 0.3333, 0.1278], ["N", 0.6667, 0.6667, 0.1278], ["N", 0.8333, 1.0, 0.1278], ["N", 0.6667, 0.1667, 0.1278], ["N", 0.8333, 0.5, 0.1278], ["N", 0.0, 0.8333, 0.1278], ["N", 1.0, 0.3333, 0.1278], ["Ga", 0.1667, 0.6667, 0.1706], ["Ga", 0.3333, 1.0, 0.1706], ["Ga", 0.1667, 0.1667, 0.1706], ["Ga", 0.3333, 0.5, 0.1706], ["Ga", 0.5, 0.8333, 0.1706], ["Ga", 0.5, 0.3333, 0.1706], ["Ga", 0.6667, 0.6667, 0.1706], ["Ga", 0.8333, 1.0, 0.1706], ["Ga", 0.6667, 0.1667, 0.1706], ["Ga", 0.8333, 0.5, 0.1706], ["Ga", 0.0, 0.8333, 0.1706], ["Ga", 1.0, 0.3333, 0.1706], ["N", 0.0, 0.5, 0.1846], ["N", 0.1667, 0.8333, 0.1846], ["N", 0.0, 0.0, 0.1846], ["N", 0.1667, 0.3333, 0.1846], ["N", 0.3333, 0.6667, 0.1846], ["N", 0.3333, 0.1667, 0.1846], ["N", 0.5, 0.5, 0.1846], ["N", 0.6667, 0.8333, 0.1846], ["N", 0.5, 0.0, 0.1846], ["N", 0.6667, 0.3333, 0.1846], ["N", 0.8333, 0.6667, 0.1846], ["N", 0.8333, 0.1667, 0.1846], ["Ga", 0.0, 0.5, 0.2275], ["Ga", 0.1667, 0.8333, 0.2275], ["Ga", 0.0, 0.0, 0.2275], ["Ga", 0.1667, 0.3333, 0.2275], ["Ga", 0.3333, 0.6667, 0.2275], ["Ga", 0.3333, 0.1667, 0.2275], ["Ga", 0.5, 0.5, 0.2275], ["Ga", 0.6667, 0.8333, 0.2275], ["Ga", 0.5, 0.0, 0.2275], ["Ga", 0.6667, 0.3333, 0.2275], ["Ga", 0.8333, 0.6667, 0.2275], ["Ga", 0.8333, 0.1667, 0.2275], ["N", 0.1667, 0.6667, 0.2415], ["N", 0.3333, 1.0, 0.2415], ["N", 0.1667, 0.1667, 0.2415], ["N", 0.3333, 0.5, 0.2415], ["N", 0.5, 0.8333, 0.2415], ["N", 0.5, 0.3333, 0.2415], ["N", 0.6667, 0.6667, 0.2415], ["N", 0.8333, 1.0, 0.2415], ["N", 0.6667, 0.1667, 0.2415], ["N", 0.8333, 0.5, 0.2415], ["N", 0.0, 0.8333, 0.2415], ["N", 1.0, 0.3333, 0.2415], ["H", 0.3333, 1.0, 0.2638], ["H", 0.1667, 0.1667, 0.2638], ["H", 0.3333, 0.5, 0.2638], ["H", 0.5, 0.8333, 0.2638], ["H", 0.6667, 0.6667, 0.2638], ["H", 0.6667, 0.1667, 0.2638], ["H", 0.8333, 0.5, 0.2638], ["H", 0.0, 0.8333, 0.2638], ["H", 1.0, 0.3333, 0.2638], ["O", 0.3623, 0.3294, 0.9095], ["O", 0.4821, 0.7632, 0.8406], ["O", 0.9227, 0.4487, 0.8174], ["Zr", 0.4395, 0.8833, 0.7461], ["Lu", 0.1002, 0.867, 0.8714], ["Zr", 0.1643, 0.1556, 0.9363], ["O", 0.8897, 0.3882, 0.7178], ["O", 0.4632, 0.5707, 0.7006], ["Zr", 0.9043, 0.7628, 0.7416], ["O", 0.6933, 0.2823, 0.7606], ["O", 0.9384, 0.5932, 0.7558], ["O", 0.6674, 0.5498, 0.9167], ["Lu", 0.8245, 0.1962, 0.7478], ["Lu", 0.3541, 0.0043, 0.8199], ["O", 0.0492, 0.9715, 0.7574], ["O", 0.1275, 0.8778, 0.8219], ["O", 0.858, 0.6833, 0.6526], ["Zr", 0.0241, 0.2978, 0.8075], ["O", 0.7479, 0.8522, 0.8123], ["O", 0.7833, 0.1558, 0.9041], ["O", 0.8319, 0.6058, 0.7052], ["O", 0.9781, 0.9719, 0.8573], ["O", 0.9663, 0.6463, 0.8526], ["O", 0.1668, 0.6861, 0.7085], ["Lu", 0.984, 0.955, 0.8091], ["O", 0.4175, 0.8723, 0.793], ["O", 0.1691, 0.3342, 0.9569], ["Lu", 0.6685, 0.9826, 0.9361], ["Lu", 0.9915, 0.3283, 0.6804], ["Lu", 0.6833, 0.6636, 0.6801], ["O", 0.5331, 0.4883, 0.6524], ["O", 0.9929, 0.0058, 0.6545], ["O", 0.3636, 0.0006, 0.8674], ["Zr", 0.3895, 0.2069, 0.8792], ["O", 0.4853, 0.4823, 0.961], ["O", 0.8257, 0.1558, 0.9612], ["Lu", 0.7759, 0.5316, 0.8785], ["Zr", 0.3284, 0.6461, 0.6943], ["Lu", 0.3651, 0.3469, 0.6806], ["O", 0.4849, 0.8507, 0.7049], ["O", 0.2133, 0.0437, 0.906], ["O", 0.0122, 0.0003, 0.9584], ["Zr", 0.3523, 0.9689, 0.9291], ["Zr", 0.0099, 0.6832, 0.6795], ["Lu", 0.9946, 0.0138, 0.6975], ["O", 0.2041, 0.4642, 0.8228], ["O", 0.8195, 0.1654, 0.7961], ["O", 0.2047, 0.7834, 0.9041], ["O", 0.011, 0.5031, 0.9597], ["O", 0.3623, 0.0072, 0.7262], ["O", 0.1769, 0.3319, 0.6576], ["O", 0.3438, 0.1734, 0.9595], ["O", 0.4979, 0.1689, 0.9146], ["Zr", 0.2551, 0.1046, 0.7468], ["Zr", 0.3161, 0.0096, 0.6804], ["O", 0.4978, 0.9915, 0.96], ["O", 0.8127, 0.1747, 0.6538], ["Zr", 0.7858, 0.7468, 0.9326], ["O", 0.059, 0.8535, 0.7072], ["O", 0.5803, 0.1122, 0.8274], ["O", 0.7125, 0.9961, 0.8562], ["O", 0.1625, 0.6462, 0.7832], ["Zr", 0.537, 0.3543, 0.9391], ["Zr", 0.3516, 0.7415, 0.8794], ["O", 0.4547, 0.5632, 0.7935], ["Lu", 0.6076, 0.1129, 0.8755], ["Zr", 0.3328, 0.6537, 0.8053], ["Zr", 0.7218, 0.4356, 0.7328], ["Lu", 0.4617, 0.5226, 0.7455], ["O", 0.2236, 0.6982, 0.8423], ["O", 0.0472, 0.2021, 0.9088], ["O", 0.032, 0.3549, 0.7646], ["O", 0.1695, 0.4538, 0.7102], ["O", 0.4907, 0.9225, 0.9047], ["Zr", 0.0184, 0.6637, 0.8075], ["Zr", 0.0356, 0.6636, 0.9337], ["O", 0.5416, 0.3791, 0.7136], ["O", 0.968, 0.2698, 0.8529], ["O", 0.6897, 0.8217, 0.96], ["O", 0.185, 0.838, 0.9584], ["Lu", 0.7032, 0.3061, 0.8066], ["O", 0.3183, 0.1863, 0.8398], ["O", 0.669, 0.8292, 0.6559], ["O", 0.2198, 0.5459, 0.8938], ["O", 0.8753, 0.1236, 0.7071], ["O", 0.6844, 0.5933, 0.7539], ["O", 0.3566, 0.1249, 0.7841], ["O", 0.2323, 0.1364, 0.7028], ["O", 0.1768, 0.8481, 0.6549], ["Lu", 0.9548, 0.3177, 0.9321], ["O", 0.6359, 0.9885, 0.756], ["O", 0.498, 0.6851, 0.8947], ["O", 0.8034, 0.8292, 0.7145], ["O", 1.0, 0.5114, 0.6566], ["O", 0.3259, 0.662, 0.6531], ["Lu", 0.054, 0.4956, 0.8617], ["O", 0.9374, 0.4847, 0.9028], ["Zr", 0.0849, 0.5335, 0.7423], ["Lu", 0.6734, 0.6285, 0.8035], ["Lu", 0.644, 0.9704, 0.8077], ["O", 0.9377, 0.7445, 0.9056], ["O", 0.1069, 0.1779, 0.8035], ["Lu", 0.6732, 0.9938, 0.6797], ["O", 0.6928, 0.6365, 0.8521], ["O", 0.8955, 0.7391, 0.7915], ["O", 0.585, 0.4069, 0.806], ["O", 0.6785, 0.3467, 0.962], ["O", 0.8836, 0.6813, 0.9611], ["O", 0.3169, 0.3095, 0.7552], ["O", 0.6106, 0.3177, 0.8693], ["Lu", 0.3559, 0.315, 0.8027], ["Lu", 0.3534, 0.5243, 0.929], ["O", 0.3607, 0.6652, 0.75], ["Zr", 0.9097, 0.0956, 0.8765], ["Zr", 0.6536, 0.7845, 0.8647], ["O", 0.49, 0.0135, 0.6587], ["O", 0.3598, 0.173, 0.6541], ["O", 0.3406, 0.6619, 0.9571], ["O", 0.7772, 0.8901, 0.9031]]}, "structure_after_r2scan": {"lattice_angstrom": [[9.567, 5.524, 0.0], [-9.567, 5.524, 0.0], [0.0, 0.0, 45.667]], "sites_fractional": [["Ga", 0.0001, 0.5015, 0.6156], ["Ga", 0.1653, 0.8351, 0.6135], ["Ga", 0.9979, 0.0019, 0.6157], ["Ga", 0.1672, 0.3335, 0.6169], ["Ga", 0.3321, 0.667, 0.614], ["Ga", 0.3322, 0.1668, 0.6137], ["Ga", 0.5017, 0.5014, 0.6136], ["Ga", 0.6664, 0.8349, 0.615], ["Ga", 0.4949, 0.002, 0.617], ["Ga", 0.6651, 0.3343, 0.6073], ["Ga", 0.8345, 0.672, 0.6127], ["Ga", 0.8304, 0.1668, 0.6143], ["N", 0.1639, 0.6674, 0.6004], ["N", 0.3324, 0.0004, 0.6004], ["N", 0.1666, 0.1683, 0.6008], ["N", 0.3331, 0.4997, 0.6006], ["N", 0.4996, 0.8381, 0.6014], ["N", 0.4979, 0.3325, 0.599], ["N", 0.6666, 0.6697, 0.5998], ["N", 0.8311, 0.0013, 0.6002], ["N", 0.6612, 0.165, 0.6001], ["N", 0.8334, 0.5015, 0.6002], ["N", 0.0016, 0.8377, 0.5996], ["N", 0.0003, 0.335, 0.6015], ["Ga", 0.1664, 0.6668, 0.5578], ["Ga", 0.3337, 0.9999, 0.5577], ["Ga", 0.166, 0.167, 0.5582], ["Ga", 0.3325, 0.4993, 0.5581], ["Ga", 0.5003, 0.8343, 0.5584], ["Ga", 0.4981, 0.3331, 0.5564], ["Ga", 0.6665, 0.6676, 0.5574], ["Ga", 0.8333, 0.9997, 0.5579], ["Ga", 0.6656, 0.1642, 0.5571], ["Ga", 0.8353, 0.5017, 0.5569], ["Ga", 0.0009, 0.8351, 0.5575], ["Ga", 0.0009, 0.3337, 0.5584], ["N", 0.0, 0.5, 0.5435], ["N", 0.1667, 0.8333, 0.5435], ["N", 0.0, 0.0, 0.5435], ["N", 0.1667, 0.3333, 0.5435], ["N", 0.3333, 0.6667, 0.5435], ["N", 0.3333, 0.1667, 0.5435], ["N", 0.5, 0.5, 0.5435], ["N", 0.6667, 0.8333, 0.5435], ["N", 0.5, 0.0, 0.5435], ["N", 0.6667, 0.3333, 0.5435], ["N", 0.8333, 0.6667, 0.5435], ["N", 0.8333, 0.1667, 0.5435], ["Ga", 0.0, 0.5, 0.5007], ["Ga", 0.1667, 0.8333, 0.5007], ["Ga", 0.0, 0.0, 0.5007], ["Ga", 0.1667, 0.3333, 0.5007], ["Ga", 0.3333, 0.6667, 0.5007], ["Ga", 0.3333, 0.1667, 0.5007], ["Ga", 0.5, 0.5, 0.5007], ["Ga", 0.6667, 0.8333, 0.5007], ["Ga", 0.5, 0.0, 0.5007], ["Ga", 0.6667, 0.3333, 0.5007], ["Ga", 0.8333, 0.6667, 0.5007], ["Ga", 0.8333, 0.1667, 0.5007], ["N", 0.1667, 0.6667, 0.4866], ["N", 0.3333, 1.0, 0.4866], ["N", 0.1667, 0.1667, 0.4866], ["N", 0.3333, 0.5, 0.4866], ["N", 0.5, 0.8333, 0.4866], ["N", 0.5, 0.3333, 0.4866], ["N", 0.6667, 0.6667, 0.4866], ["N", 0.8333, 1.0, 0.4866], ["N", 0.6667, 0.1667, 0.4866], ["N", 0.8333, 0.5, 0.4866], ["N", 0.0, 0.8333, 0.4866], ["N", 1.0, 0.3333, 0.4866], ["Ga", 0.1667, 0.6667, 0.4438], ["Ga", 0.3333, 1.0, 0.4438], ["Ga", 0.1667, 0.1667, 0.4438], ["Ga", 0.3333, 0.5, 0.4438], ["Ga", 0.5, 0.8333, 0.4438], ["Ga", 0.5, 0.3333, 0.4438], ["Ga", 0.6667, 0.6667, 0.4438], ["Ga", 0.8333, 1.0, 0.4438], ["Ga", 0.6667, 0.1667, 0.4438], ["Ga", 0.8333, 0.5, 0.4438], ["Ga", 0.0, 0.8333, 0.4438], ["Ga", 1.0, 0.3333, 0.4438], ["N", 0.0, 0.5, 0.4298], ["N", 0.1667, 0.8333, 0.4298], ["N", 0.0, 0.0, 0.4298], ["N", 0.1667, 0.3333, 0.4298], ["N", 0.3333, 0.6667, 0.4298], ["N", 0.3333, 0.1667, 0.4298], ["N", 0.5, 0.5, 0.4298], ["N", 0.6667, 0.8333, 0.4298], ["N", 0.5, 0.0, 0.4298], ["N", 0.6667, 0.3333, 0.4298], ["N", 0.8333, 0.6667, 0.4298], ["N", 0.8333, 0.1667, 0.4298], ["Ga", 0.0, 0.5, 0.3869], ["Ga", 0.1667, 0.8333, 0.3869], ["Ga", 0.0, 0.0, 0.3869], ["Ga", 0.1667, 0.3333, 0.3869], ["Ga", 0.3333, 0.6667, 0.3869], ["Ga", 0.3333, 0.1667, 0.3869], ["Ga", 0.5, 0.5, 0.3869], ["Ga", 0.6667, 0.8333, 0.3869], ["Ga", 0.5, 0.0, 0.3869], ["Ga", 0.6667, 0.3333, 0.3869], ["Ga", 0.8333, 0.6667, 0.3869], ["Ga", 0.8333, 0.1667, 0.3869], ["N", 0.1667, 0.6667, 0.3729], ["N", 0.3333, 1.0, 0.3729], ["N", 0.1667, 0.1667, 0.3729], ["N", 0.3333, 0.5, 0.3729], ["N", 0.5, 0.8333, 0.3729], ["N", 0.5, 0.3333, 0.3729], ["N", 0.6667, 0.6667, 0.3729], ["N", 0.8333, 1.0, 0.3729], ["N", 0.6667, 0.1667, 0.3729], ["N", 0.8333, 0.5, 0.3729], ["N", 0.0, 0.8333, 0.3729], ["N", 1.0, 0.3333, 0.3729], ["H", 0.3333, 1.0, 0.3506], ["H", 0.1667, 0.1667, 0.3506], ["H", 0.3333, 0.5, 0.3506], ["H", 0.5, 0.8333, 0.3506], ["H", 0.6667, 0.6667, 0.3506], ["H", 0.6667, 0.1667, 0.3506], ["H", 0.8333, 0.5, 0.3506], ["H", 0.0, 0.8333, 0.3506], ["H", 1.0, 0.3333, 0.3506], ["Ga", 0.0032, 0.5, 0.0005], ["Ga", 0.1688, 0.8335, 0.9997], ["Ga", 0.9992, 0.9972, 0.9995], ["Ga", 0.1682, 0.3355, 0.9986], ["Ga", 0.3355, 0.6672, 0.997], ["Ga", 0.3344, 0.1658, 0.0008], ["Ga", 0.497, 0.4971, 0.0013], ["Ga", 0.668, 0.829, 0.0007], ["Ga", 0.4997, 0.9988, 0.0003], ["Ga", 0.6703, 0.3325, 0.0017], ["Ga", 0.8387, 0.6647, 0.0015], ["Ga", 0.8318, 0.1628, 0.001], ["N", 0.1699, 0.6677, 0.0135], ["N", 0.3336, 0.9992, 0.0141], ["N", 0.1667, 0.1672, 0.0132], ["N", 0.3318, 0.5001, 0.014], ["N", 0.502, 0.832, 0.0135], ["N", 0.5008, 0.3316, 0.0147], ["N", 0.6688, 0.6625, 0.0139], ["N", 0.8341, 0.9967, 0.0143], ["N", 0.6659, 0.164, 0.0147], ["N", 0.8372, 0.4991, 0.0149], ["N", 0.0033, 0.8341, 0.0143], ["N", 0.0007, 0.3316, 0.0136], ["Ga", 0.1678, 0.6671, 0.0562], ["Ga", 0.3333, 0.9998, 0.0568], ["Ga", 0.1665, 0.1672, 0.0563], ["Ga", 0.3324, 0.5003, 0.0565], ["Ga", 0.4996, 0.8326, 0.0563], ["Ga", 0.4999, 0.3331, 0.0571], ["Ga", 0.6669, 0.6661, 0.0569], ["Ga", 0.8336, 0.9995, 0.0569], ["Ga", 0.6662, 0.1659, 0.0571], ["Ga", 0.8342, 0.5, 0.0573], ["Ga", 0.0011, 0.8341, 0.0569], ["Ga", 0.0006, 0.3333, 0.0565], ["N", 0.0, 0.5, 0.0709], ["N", 0.1667, 0.8333, 0.0709], ["N", 0.0, 0.0, 0.0709], ["N", 0.1667, 0.3333, 0.0709], ["N", 0.3333, 0.6667, 0.0709], ["N", 0.3333, 0.1667, 0.0709], ["N", 0.5, 0.5, 0.0709], ["N", 0.6667, 0.8333, 0.0709], ["N", 0.5, 0.0, 0.0709], ["N", 0.6667, 0.3333, 0.0709], ["N", 0.8333, 0.6667, 0.0709], ["N", 0.8333, 0.1667, 0.0709], ["Ga", 0.0, 0.5, 0.1137], ["Ga", 0.1667, 0.8333, 0.1137], ["Ga", 0.0, 0.0, 0.1137], ["Ga", 0.1667, 0.3333, 0.1137], ["Ga", 0.3333, 0.6667, 0.1137], ["Ga", 0.3333, 0.1667, 0.1137], ["Ga", 0.5, 0.5, 0.1137], ["Ga", 0.6667, 0.8333, 0.1137], ["Ga", 0.5, 0.0, 0.1137], ["Ga", 0.6667, 0.3333, 0.1137], ["Ga", 0.8333, 0.6667, 0.1137], ["Ga", 0.8333, 0.1667, 0.1137], ["N", 0.1667, 0.6667, 0.1278], ["N", 0.3333, 1.0, 0.1278], ["N", 0.1667, 0.1667, 0.1278], ["N", 0.3333, 0.5, 0.1278], ["N", 0.5, 0.8333, 0.1278], ["N", 0.5, 0.3333, 0.1278], ["N", 0.6667, 0.6667, 0.1278], ["N", 0.8333, 1.0, 0.1278], ["N", 0.6667, 0.1667, 0.1278], ["N", 0.8333, 0.5, 0.1278], ["N", 0.0, 0.8333, 0.1278], ["N", 1.0, 0.3333, 0.1278], ["Ga", 0.1667, 0.6667, 0.1706], ["Ga", 0.3333, 1.0, 0.1706], ["Ga", 0.1667, 0.1667, 0.1706], ["Ga", 0.3333, 0.5, 0.1706], ["Ga", 0.5, 0.8333, 0.1706], ["Ga", 0.5, 0.3333, 0.1706], ["Ga", 0.6667, 0.6667, 0.1706], ["Ga", 0.8333, 1.0, 0.1706], ["Ga", 0.6667, 0.1667, 0.1706], ["Ga", 0.8333, 0.5, 0.1706], ["Ga", 0.0, 0.8333, 0.1706], ["Ga", 1.0, 0.3333, 0.1706], ["N", 0.0, 0.5, 0.1846], ["N", 0.1667, 0.8333, 0.1846], ["N", 0.0, 0.0, 0.1846], ["N", 0.1667, 0.3333, 0.1846], ["N", 0.3333, 0.6667, 0.1846], ["N", 0.3333, 0.1667, 0.1846], ["N", 0.5, 0.5, 0.1846], ["N", 0.6667, 0.8333, 0.1846], ["N", 0.5, 0.0, 0.1846], ["N", 0.6667, 0.3333, 0.1846], ["N", 0.8333, 0.6667, 0.1846], ["N", 0.8333, 0.1667, 0.1846], ["Ga", 0.0, 0.5, 0.2275], ["Ga", 0.1667, 0.8333, 0.2275], ["Ga", 0.0, 0.0, 0.2275], ["Ga", 0.1667, 0.3333, 0.2275], ["Ga", 0.3333, 0.6667, 0.2275], ["Ga", 0.3333, 0.1667, 0.2275], ["Ga", 0.5, 0.5, 0.2275], ["Ga", 0.6667, 0.8333, 0.2275], ["Ga", 0.5, 0.0, 0.2275], ["Ga", 0.6667, 0.3333, 0.2275], ["Ga", 0.8333, 0.6667, 0.2275], ["Ga", 0.8333, 0.1667, 0.2275], ["N", 0.1667, 0.6667, 0.2415], ["N", 0.3333, 1.0, 0.2415], ["N", 0.1667, 0.1667, 0.2415], ["N", 0.3333, 0.5, 0.2415], ["N", 0.5, 0.8333, 0.2415], ["N", 0.5, 0.3333, 0.2415], ["N", 0.6667, 0.6667, 0.2415], ["N", 0.8333, 1.0, 0.2415], ["N", 0.6667, 0.1667, 0.2415], ["N", 0.8333, 0.5, 0.2415], ["N", 0.0, 0.8333, 0.2415], ["N", 1.0, 0.3333, 0.2415], ["H", 0.3333, 1.0, 0.2638], ["H", 0.1667, 0.1667, 0.2638], ["H", 0.3333, 0.5, 0.2638], ["H", 0.5, 0.8333, 0.2638], ["H", 0.6667, 0.6667, 0.2638], ["H", 0.6667, 0.1667, 0.2638], ["H", 0.8333, 0.5, 0.2638], ["H", 0.0, 0.8333, 0.2638], ["H", 1.0, 0.3333, 0.2638], ["O", 0.3509, 0.3231, 0.9099], ["O", 0.468, 0.7628, 0.8414], ["O", 0.9064, 0.4397, 0.8183], ["Zr", 0.4239, 0.8801, 0.7457], ["Lu", 0.0869, 0.8628, 0.8717], ["Zr", 0.1552, 0.1522, 0.9364], ["O", 0.8733, 0.3804, 0.7172], ["O", 0.4539, 0.5685, 0.7005], ["Zr", 0.8929, 0.7565, 0.7414], ["O", 0.6818, 0.283, 0.7617], ["O", 0.9337, 0.5929, 0.7549], ["O", 0.6544, 0.5422, 0.9167], ["Lu", 0.8095, 0.1929, 0.7478], ["Lu", 0.3407, 0.003, 0.8191], ["O", 0.038, 0.9654, 0.7572], ["O", 0.1155, 0.8679, 0.8222], ["O", 0.8484, 0.6809, 0.6523], ["Zr", 0.0114, 0.2935, 0.8068], ["O", 0.7366, 0.8479, 0.814], ["O", 0.7728, 0.1537, 0.9037], ["O", 0.8184, 0.601, 0.7047], ["O", 0.9662, 0.9675, 0.8576], ["O", 0.953, 0.6405, 0.8532], ["O", 0.1516, 0.6796, 0.7076], ["Lu", 0.9696, 0.9462, 0.8094], ["O", 0.3993, 0.8655, 0.7926], ["O", 0.1617, 0.3311, 0.9571], ["Lu", 0.6581, 0.9786, 0.9358], ["Lu", 0.9793, 0.3254, 0.6806], ["Lu", 0.6732, 0.6601, 0.6799], ["O", 0.5234, 0.4842, 0.6524], ["O", 0.9856, 0.0029, 0.6546], ["O", 0.3482, 0.997, 0.8668], ["Zr", 0.3754, 0.2006, 0.879], ["O", 0.4777, 0.4764, 0.9613], ["O", 0.8174, 0.1515, 0.9612], ["Lu", 0.7584, 0.5255, 0.8783], ["Zr", 0.3167, 0.6429, 0.6945], ["Lu", 0.3537, 0.3431, 0.6806], ["O", 0.4701, 0.8508, 0.7043], ["O", 0.2023, 0.0385, 0.9063], ["O", 0.0073, 0.9985, 0.959], ["Zr", 0.341, 0.9636, 0.9291], ["Zr", 0.9984, 0.6788, 0.6794], ["Lu", 0.9822, 0.0085, 0.6978], ["O", 0.2172, 0.4423, 0.8171], ["O", 0.8077, 0.1574, 0.7961], ["O", 0.192, 0.7767, 0.904], ["O", 0.0046, 0.5016, 0.9597], ["O", 0.3465, 0.0037, 0.7265], ["O", 0.168, 0.3315, 0.6573], ["O", 0.3356, 0.1672, 0.9596], ["O", 0.4867, 0.1634, 0.9139], ["Zr", 0.2429, 0.1067, 0.7471], ["Zr", 0.3086, 0.0069, 0.6804], ["O", 0.4889, 0.9886, 0.9598], ["O", 0.8034, 0.171, 0.6534], ["Zr", 0.7716, 0.7405, 0.9322], ["O", 0.0442, 0.847, 0.7068], ["O", 0.566, 0.1053, 0.8269], ["O", 0.7036, 0.9959, 0.856], ["O", 0.1468, 0.6304, 0.7848], ["Zr", 0.5269, 0.3468, 0.9392], ["Zr", 0.3358, 0.7283, 0.8804], ["O", 0.4617, 0.5917, 0.7909], ["Lu", 0.5937, 0.1058, 0.8752], ["Zr", 0.321, 0.6486, 0.8065], ["Zr", 0.7093, 0.43, 0.7321], ["Lu", 0.4519, 0.5221, 0.7455], ["O", 0.2039, 0.6679, 0.8433], ["O", 0.0328, 0.1932, 0.9095], ["O", 0.0153, 0.3485, 0.764], ["O", 0.1576, 0.449, 0.71], ["O", 0.4772, 0.9156, 0.9043], ["Zr", 0.0045, 0.6547, 0.808], ["Zr", 0.0223, 0.6597, 0.934], ["O", 0.5281, 0.3676, 0.7129], ["O", 0.9684, 0.2706, 0.8528], ["O", 0.683, 0.8206, 0.96], ["O", 0.1757, 0.8326, 0.9585], ["Lu", 0.6824, 0.3035, 0.8076], ["O", 0.301, 0.1841, 0.8402], ["O", 0.6619, 0.8279, 0.6557], ["O", 0.2006, 0.5342, 0.8959], ["O", 0.862, 0.1188, 0.7071], ["O", 0.6733, 0.5841, 0.7536], ["O", 0.3403, 0.1239, 0.7844], ["O", 0.2189, 0.1326, 0.7027], ["O", 0.1689, 0.8465, 0.655], ["Lu", 0.9449, 0.3134, 0.9322], ["O", 0.6206, 0.9841, 0.756], ["O", 0.4826, 0.6754, 0.8945], ["O", 0.7898, 0.8238, 0.7147], ["O", 0.9897, 0.5072, 0.6562], ["O", 0.3187, 0.6611, 0.6531], ["Lu", 0.0302, 0.4861, 0.8643], ["O", 0.9179, 0.4793, 0.9039], ["Zr", 0.0783, 0.5311, 0.7425], ["Lu", 0.6624, 0.6251, 0.8034], ["Lu", 0.6303, 0.9642, 0.8069], ["O", 0.9253, 0.7418, 0.9059], ["O", 0.0852, 0.1659, 0.8025], ["Lu", 0.6628, 0.9906, 0.6796], ["O", 0.6801, 0.6337, 0.8523], ["O", 0.8831, 0.7313, 0.7916], ["O", 0.5623, 0.4035, 0.8072], ["O", 0.6697, 0.342, 0.962], ["O", 0.8715, 0.6772, 0.9609], ["O", 0.3047, 0.3124, 0.7557], ["O", 0.599, 0.3118, 0.8681], ["Lu", 0.3303, 0.3161, 0.804], ["Lu", 0.3441, 0.5175, 0.9293], ["O", 0.3359, 0.6607, 0.747], ["Zr", 0.8996, 0.0932, 0.8763], ["Zr", 0.6419, 0.7836, 0.8641], ["O", 0.4833, 0.0138, 0.6584], ["O", 0.3497, 0.1698, 0.6542], ["O", 0.341, 0.6595, 0.9577], ["O", 0.7617, 0.8841, 0.9028]]}, "definitions": "The barrier for holes is the channel's valence edge less the insulator's, and that for electrons is the insulator's conduction edge less the channel's. By our own rule, the glass's valence edge passes over one filled level for every 20 anions, which in oxides usually puts it 0.2 to 0.7 eV under the highest, and with nitrogen can put it further. Its conduction edge passes over up to as many empty levels that are spread over fewer than ten atoms.", "run_times": ["r²SCAN and HSE06 on the channel's crystal (4 atoms): 11 s on 16 vCPUs (Intel Xeon).", "melt, quench and vibrations of the glass with PET-MAD, 6 runs (99 atoms): 1,345 to 3,132 s each on 4 vCPUs (AMD EPYC, Intel Xeon).", "r²SCAN relaxation of the glass in the DFT code, 6 runs (99 atoms): 239 to 642 s each on 16 vCPUs (AMD EPYC, Intel Xeon).", "levels of the glass in the DFT code, once with HSE06 and twice with dielectric-dependent PBE0, 6 runs (99 atoms): 578 to 1,385 s each on 16 vCPUs (AMD EPYC, Intel Xeon).", "melt and quench of the insulator on the channel with PET-MAD, 10 runs (287 atoms): 1,192 to 1,655 s each on 16 vCPUs (AMD EPYC).", "r²SCAN relaxation of the stack in the DFT code, 10 runs (377 atoms): 521 to 1,500 s each on 16 vCPUs (Intel Xeon)."]}